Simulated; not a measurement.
{"formula": "LaPdCrO6", "space_group": "P-31c", "property": "refractive index and optical absorption", "method": {"name": "r²SCAN by independent particles, moved to HSE06's gap, without excitons, local fields, phonons or spin–orbit coupling", "program": "dft", "known_error": "We have no test on magnets, and in our tests on 54 other crystals with direct gaps over 1.2 eV, it missed the refractive index measured below the gap by 3% on average."}, "notes": ["HSE06 can hold up moments and open a false gap in a compound that is really a metal, as many with one d electron or a mixed valence are.", "The onsets share the error of HSE06's gap. In our tests on 44 magnetic insulators of 3d metals, HSE06 missed the measured gap, mostly an edge of absorption, by 0.7 eV on average, and was usually too wide.", "The remaining notes are on the crystal's structure and ground state.", "r²SCAN can choose the wrong magnetic order, or give one to a crystal that really has none."], "caution": "Some of these results are doubtful; see the notes after them.", "values": {"refractive_index_at_long_wavelengths": 2.62, "electronic_permittivity": 6.88, "refractive_index_at_589_nm": 3.19, "refractive_index_at_589_nm_by_polarisation": {"across c": 3.28, "along c": 3.0}, "birefringence_at_long_wavelengths": 0.256, "birefringence_at_589_nm": 0.276, "abbe_number": null, "onset_of_direct_absorption_at_1_per_μm_eV": 2.05, "onset_above_band_gap_eV": 0.23, "onset_of_direct_absorption_at_10_per_μm_eV": 2.26, "direct_absorption_at_589_nm_per_μm": 3.6, "efficiency_of_an_ideal_solar_cell_0.5_μm_thick_by_direct_absorption_percent": 19.1}, "structure": {"cell": {"a": 5.095, "c": 10.239}, "sites": [["La", "2b", 0, 0, 0], ["Pd", "2c", "1/3", "2/3", 0.25], ["Cr", "2d", "2/3", "1/3", 0.25], ["O", "12i", 0.0166, 0.3865, 0.6462]], "relaxed_in": "r²SCAN", "starting_structure": "a calculated one from the Open Quantum Materials Database"}, "ground_state": {"method": "r²SCAN", "program": "dft", "energy_above_hull_meV_per_atom": 135, "magnetic_order": "ferromagnetic", "kind_of_order_is_decided_in_this_method": false}, "notes_on_the_results": {"notes": ["Every transition is moved up by 1.52 eV, which makes the least direct gap 1.99 eV, as in HSE06. The band gap in HSE06 is 1.82 eV, and without phonons nothing is absorbed between the two.", "The transition across r²SCAN's least direct gap, at Γ, is forbidden or nearly so: its Kane energy 2|p|²/m is under 0.01 eV. The first transition at that point whose mean Kane energy is 1 eV or more lies 2.42 eV higher.", "The polarisations' onsets lie close together: their spread, from where one reaches 1 per μm to where all do, is 0.04 eV.", "Up to 9 eV, the mean ε₂, smoothed by 0.1 eV, has peaks of 6.4 at 2.8 eV, 6.5 at 3.9 eV, 7.6 at 5.4 eV and 6.4 at 7.3 eV.", "Light of 589 nm lies above the direct gap, so the index there is the real part of a complex one, which we haven't tested and which can change fast with the wavelength. The mean index rises by 0.5893 from 656 to 486 nm, for an Abbe number of 3.7, which doesn't count, since the crystal absorbs at or near those wavelengths.", "Sunlight (AM1.5G) offers 19.2 mA/cm² above the band gap of 1.82 eV, of which a film 500 nm thick on a mirror, with no reflection at its front, absorbs 13.7 by direct transitions. With only the radiative loss of a perfect absorber with that gap, a film's efficiency would be 19.1%. That is as uncertain as the absorption near the edge.", "The shift exceeds the gap that it corrects, so the strength of the absorption near the edge is uncertain. Where that absorption is strong, the index is uncertain too, even at long wavelengths. In a magnet one shift for all transitions is crude, and those within an ion's own shell, which colour many such crystals, are missing. r²SCAN misplaces the f levels of La, so the transitions from or to them are unreliable.", "The remaining notes are on the crystal's structure and ground state.", "The magnetic order is undecided, since the lowest states are too close to rank with confidence.", "The gap depends on the order: in r²SCAN and on the same k-points, another state, with opposed spins and no net moment, has a gap that is 0.12 eV wider.", "Without a U, the gap in r²SCAN of a compound with moments on an open d shell can be several times too narrow."]}, "run_times": {"this_property": ["HSE06 single point with band energies (18 atoms, 32 k-points, bands at 1 k-point, spin-polarised): 31 s on 16 vCPUs (AMD EPYC).", "r²SCAN single point with independent-particle optics (18 atoms, 256 k-points, 176 bands, k·p interpolation between the k-points, spin-polarised): 65 s on 16 vCPUs (AMD EPYC).", "r²SCAN single point with independent-particle optics (18 atoms, 256 k-points, 1 k-point for the optics, 65 empty bands, spin-polarised): 32 s on 16 vCPUs (AMD EPYC).", "Together these used 34 vCPU-minutes."]}}